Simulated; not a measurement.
{"formula": "NiCu3Au2", "space_group": "Cmmm", "property": "relaxed structure and formation energy", "method": {"name": "r²SCAN", "program": "our DFT code", "known_error": "On alloys and other crystals with few anions or none in our tests, it missed measured formation enthalpies by 0.05 eV per atom and volumes by 1.5% on average. Its competing phases and elements may have used any of our builds. Put on one zero, their energies agreed within 0.13 meV per atom in nine of ten, but about one magnetic run in fifty ended in another state."}, "notes": ["A learned potential took the relaxation's first steps, and DFT finished it. No distortion of lower symmetry was looked for, except any that an order of spins or orbitals brings, so the crystal may be unstable against one.", "The values with spin–orbit coupling rest on a further run, with no atom moved. All the others leave it out. In our tests on six compounds, our DFT code and VASP differed by 0.01 eV per atom on average in the coupling's effect on the formation energy.", "The hull is built from a list of measured and predicted phases of these elements, in the same method. Most of those were relaxed by a learned potential and then loosely by DFT, which in a few left the potential's cell as it was.", "In our tests the cohesive energies of 22 transition metals missed by 0.4 eV per atom on average, and a compound carries its elements' errors in proportion.", "The states at the Fermi level are averaged over about 0.1 eV.", "A label such as Cu1 counts that element's sites, in the structure's order.", "The formation energy is relative to ferromagnetic fcc Ni, fcc Cu and fcc Au.", "Our list of phases has no other structure of this formula, so none was compared."], "values": {"formation_energy_eV_per_atom": 0.014, "energy_above_hull_meV_per_atom": 55, "cohesive_energy_eV_per_atom": 3.85, "band_gap_eV": 0.0, "states_at_fermi_level_per_eV_per_atom": 0.32, "unenhanced_sommerfeld_coefficient_mJ_per_K2_per_mol_of_atoms": 0.76, "density_g_per_cm3": 13.34, "volume_Å3_per_atom": 13.35, "magnetic_order": "none", "formation_energy_with_spin_orbit_eV_per_atom": 0.001, "band_gap_with_spin_orbit_eV": 0.0, "states_at_fermi_level_with_spin_orbit_per_eV_per_atom": 0.33, "dimensions_of_bonding": 3, "is_polar": false, "nearest_neighbours_Å": {"Ni–Cu": 2.45, "Cu–Au": 2.56}, "neighbours": {"Ni": "8 Cu (2 at 2.45, 4 at 2.52 and 2 at 2.59 Å), 2 Ni at 2.73 Å and 2 Au at 2.78 Å [cuboctahedron]", "Cu1": "6 Au (2 at 2.56 and 4 at 2.68 Å), 2 Ni at 2.59 Å and 4 Cu at 2.82 Å [cuboctahedron]", "Cu2": "3 Ni (1 at 2.45 and 2 at 2.52 Å), 5 Au at 2.59 to 2.79 Å and 4 Cu (2 at 2.65 and 2 at 2.82 Å)", "Au1": "8 Cu (4 at 2.56 and 4 at 2.59 Å) and 4 Ni at 2.78 Å [cuboctahedron]", "Au2": "8 Cu (4 at 2.68 and 4 at 2.79 Å) and 4 Au at 2.76 Å [cuboctahedron]", "Au3": "8 Cu (4 at 2.68 and 4 at 2.73 Å) and 4 Au (2 at 2.76 and 2 at 2.77 Å) [cuboctahedron]"}, "lowest_mixture_of_other_formulas": [{"formula": "CuAu", "space_group": "P4/mmm", "share_of_atoms": 0.5, "formation_energy_eV_per_atom": -0.055, "structure_is_from": "the Materials Project"}, {"formula": "Cu3Au", "space_group": "Pm-3m", "share_of_atoms": 0.333, "formation_energy_eV_per_atom": -0.041, "structure_is_from": "the Materials Project"}, {"formula": "Ni", "share_of_atoms": 0.167}], "energy_above_that_mixture_meV_per_atom": 55}, "structure": {"cell": {"a": 3.898, "b": 11.739, "c": 7.003}, "sites": [["Ni", "4i", 0, 0.1685, 0], ["Cu", "4k", 0, 0, 0.2379], ["Cu", "8n", 0, 0.3267, 0.2281], ["Au", "2b", 0.5, 0, 0], ["Au", "2c", 0.5, 0, 0.5], ["Au", "4j", 0, 0.1664, 0.5]], "relaxed_in": "r²SCAN", "before_relaxation": {"source": "a calculated one from the Alexandria database", "space_group": "Cmmm", "cell": {"a": 3.935, "b": 11.862, "c": 7.13}, "sites": [["Ni", "4i", 0, 0.1689, 0], ["Cu", "4k", 0, 0, 0.2381], ["Cu", "8n", 0, 0.3271, 0.2294], ["Au", "2b", 0.5, 0, 0], ["Au", "2c", 0.5, 0, 0.5], ["Au", "4j", 0, 0.1663, 0.5]]}}, "notes_on_the_results": {"notes": ["No lower state came from starting with parallel or opposed spins."]}, "run_times": {"relaxation_and_ground_state": ["The learned potential PET-OMat, first guess at the structure, which DFT may not use (12 atoms): 9 s on 4 vCPUs (AMD EPYC).", "Our DFT code, r²SCAN single point, 10 runs (12 atoms): from 19 s (225 k-points, light settings) to 84 s (225 k-points, spin-polarised, light settings) on 4 vCPUs (Intel Xeon), summing to 6.7 min.", "Our DFT code, r²SCAN single point, 4 runs (24 atoms, spin-polarised, light settings): from 13 s (108 k-points) to 76 s (135 k-points) on 16 vCPUs, summing to 2.5 min.", "Our DFT code, r²SCAN relaxation, 2 runs (12 atoms): 18 s (240 k-points, 5 steps) and 26 s (540 k-points, 6 steps) on 16 vCPUs.", "Our DFT code, r²SCAN single point with band energies (12 atoms, 300 k-points, bands at 244 k-points): 21 s on 16 vCPUs (Intel Xeon).", "Our DFT code, r²SCAN single point with density of states (12 atoms, 108 k-points, 864-point k-mesh for the density of states): 32 s on 16 vCPUs (Intel Xeon).", "Our DFT code, r²SCAN+SOC single point with density of states (12 atoms, 108 k-points, 864-point k-mesh for the density of states): 27 s on 16 vCPUs (AMD EPYC).", "Together these used 1.7 vCPU-hours."]}}